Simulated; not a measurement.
{"material": "amorphous Si₅₀Ti₅₀ oxide", "family": "optical oxide films and glasses", "design": {"base": "Ti", "second": "Si", "second_percent": 50, "third": null, "third_percent": 0, "fourth": null, "fourth_percent": 0}, "nominal_atomic_percent": {"O": 66.67, "Si": 16.67, "Ti": 16.67}, "method": "One cell of this glass, which learned potentials quenched from the melt and DFT then relaxed. One cell's values scatter about the glass's. Springs kept the hot anions from pairing. So fast a quench leaves more disorder than a real glass has, and the composition may really crystallise or unmix. VASP then calculated the cells in r²SCAN+rVV10 at one k-point, without spin. A cell counts as relaxed if no force is over 0.15 eV/Å. A learned potential proposes how the ions follow a strain or a field, and directions in which it slides are pinned. That can leave one cell's modulus a fifth too high. The moduli are Voigt's averages, an upper bound. Neighbours are counted within 1.32 times the cation's usual distance to its three nearest anions, and their means are over the cations. The mean bond length averages each kind of bond's median. The formation energy is from the elements' crystals and molecules, whose runs had their own cutoff and k-meshes, with no correction. The electrons' responses are plain r²SCAN's. The spectrum is of independent electrons on a finer mesh, with the empty bands raised by HSE06's shift. Tauc's line is fitted where α is 30,000 to 200,000 per cm, and no gap is given where it ends well below the cells' lowest transitions. The index is at 633 nm, from ε∞ in a finite field, with that spectrum's dispersion.", "check_against_measurements": {"summary": "Against measurements on dense films and bulk glasses of oxides and oxynitrides, this method's mean error, and its root-mean-square error in a change, were: density 1% low and 5% (45 cases); Young's modulus 18% low and 21% (29 cases); index 1% high and 3% (34 cases); dielectric constant κ 3% low and 37% (76 cases); Tauc gap 13% low and 23% (31 cases, and 1 with no value). Over amorphous materials of all sorts, they were 1% high and 2% for 50 bond lengths, and 1% high and 13% for 53 coordination numbers. No formation energy or thermal conductivity was compared.", "properties": {"density": {"bar": "met", "least_change_taken_as_resolved": "12%"}, "Young's modulus": {"bar": "missed, with an error in a change of 21% (23% among films), against a bar of 11% and 64% for predicting no change", "least_change_taken_as_resolved": "26%"}, "refractive index": {"bar": "missed, with an error in a change of 4.1% among films, against a bar of 3.5% and 19% for predicting no change", "least_change_taken_as_resolved": "7%"}, "dielectric constant κ": {"bar": "missed, with an error in a change of 37% (45% among films), against a bar of 15% and 90% for predicting no change", "least_change_taken_as_resolved": "57%"}, "Tauc gap": {"bar": "missed, with an error in a change of 23%, against a bar of 9% and 39% for predicting no change", "least_change_taken_as_resolved": "26%"}, "mean bond length": {"bar": "missed, with an error in a change of 2.7% among films, against a bar of 2% and 22% for predicting no change", "least_change_taken_as_resolved": "4%"}, "mean coordination number": {"bar": "missed, with an error in a change of 13% (15% among films), against a bar of 10% and 69% for predicting no change", "least_change_taken_as_resolved": "17%"}}}, "atoms_in_the_cell": {"O": 68, "Si": 17, "Ti": 17}, "density_g_per_cm3": 2.814, "youngs_modulus_gpa": 65.763, "mean_coordination": 4.471, "mean_bond_length_angstrom": 1.763, "formation_energy_ev_per_atom": -3.09, "static_dielectric_constant": 8.907, "refractive_index": 1.814, "tauc_gap_ev": 4.701, "bulk_modulus_gpa": 39.61, "shear_modulus_gpa": 26.88, "electronic_dielectric_constant": 3.174, "hse06_gap_between_levels_at_gamma_ev": 4.4, "failures": [], "structure_from_the_learned_potential": {"cubic_cell_side_angstrom": 11.22, "positions_angstrom": {"O": [[1.915, 6.642, 3.754], [10.958, 8.232, 3.115], [10.999, 2.22, 3.326], [3.485, 1.668, 6.5], [9.027, 9.984, 2.279], [4.348, 0.21, 8.57], [0.131, 5.951, 0.166], [9.166, 6.149, 9.713], [7.22, 11.102, 0.136], [3.175, 6.612, 1.45], [5.69, 1.287, 1.993], [7.953, 2.957, 5.998], [2.864, 10.79, 1.136], [1.652, 3.154, 4.963], [6.332, 3.472, 2.804], [0.317, 0.331, 1.663], [1.677, 10.757, 7.188], [0.132, 11.116, 10.185], [3.99, 2.768, 8.9], [4.185, 2.861, 3.925], [4.338, 5.444, 3.402], [6.984, 7.302, 8.766], [4.877, 10.1, 10.746], [8.094, 8.189, 3.828], [0.452, 2.834, 0.9], [1.77, 1.916, 10.078], [10.113, 5.777, 2.716], [1.724, 0.437, 4.685], [0.334, 5.734, 8.39], [9.153, 7.545, 0.783], [8.699, 9.298, 5.934], [4.902, 6.393, 7.602], [2.586, 6.839, 8.828], [10.488, 10.851, 7.534], [2.843, 4.343, 10.652], [9.456, 1.251, 0.362], [4.318, 8.826, 8.506], [6.157, 9.62, 4.845], [10.482, 4.171, 4.921], [0.615, 8.708, 0.692], [7.14, 2.417, 10.908], [0.494, 8.405, 8.508], [10.922, 1.691, 5.945], [8.236, 5.265, 4.634], [5.886, 4.415, 5.228], [0.177, 9.27, 5.325], [7.329, 5.206, 7.198], [10.171, 11.089, 4.162], [4.094, 2.138, 0.24], [7.75, 0.323, 6.626], [6.732, 7.457, 6.098], [10.487, 3.322, 9.761], [1.576, 7.139, 6.445], [6.342, 1.418, 4.695], [2.338, 1.901, 2.517], [8.186, 1.515, 2.809], [7.015, 8.497, 11.209], [4.057, 11.192, 3.523], [6.701, 6.635, 2.048], [4.656, 6.819, 10.225], [8.434, 0.711, 9.177], [4.036, 8.113, 3.497], [5.892, 1.988, 7.301], [10.378, 6.707, 5.171], [2.384, 10.034, 9.854], [5.307, 4.557, 0.556], [8.813, 9.172, 9.022], [6.025, 9.561, 1.943]], "Si": [[9.802, 5.478, 4.271], [3.357, 6.695, 3.06], [3.952, 10.118, 9.407], [0.778, 1.853, 2.121], [7.416, 4.466, 5.766], [6.237, 9.868, 0.322], [8.1, 1.07, 10.7], [7.007, 1.647, 6.186], [4.131, 7.234, 8.746], [5.132, 4.141, 3.847], [0.064, 2.807, 4.861], [3.09, 2.794, 10.243], [6.508, 6.577, 7.424], [6.685, 1.842, 3.191], [1.208, 7.034, 8.007], [7.399, 8.634, 5.258], [4.408, 1.64, 7.814]], "Ti": [[8.279, 7.741, 9.938], [4.975, 9.634, 3.509], [10.666, 5.212, 9.874], [11.143, 1.929, 10.619], [0.772, 10.188, 8.579], [3.712, 0.855, 1.904], [9.609, 0.381, 2.434], [0.414, 11.17, 5.79], [10.744, 7.094, 1.484], [8.768, 10.636, 7.854], [2.889, 1.859, 4.82], [7.607, 7.965, 1.909], [3.913, 5.649, 0.123], [5.802, 2.88, 0.772], [9.814, 9.268, 4.119], [1.206, 10.26, 0.313], [0.74, 7.534, 4.881]]}}, "structure_relaxed_by_dft": {"cubic_cell_side_angstrom": 11.198, "positions_angstrom": {"O": [[1.902, 6.631, 3.735], [10.935, 8.232, 3.096], [10.98, 2.241, 3.34], [3.508, 1.652, 6.473], [8.992, 9.967, 2.259], [4.347, 0.203, 8.565], [0.129, 5.929, 0.143], [9.091, 6.08, 9.738], [7.158, 11.08, 0.106], [3.183, 6.618, 1.443], [5.701, 1.299, 1.986], [7.961, 2.94, 5.999], [2.872, 10.806, 1.135], [1.681, 3.152, 4.962], [6.354, 3.483, 2.803], [0.319, 0.371, 1.638], [1.674, 10.762, 7.186], [0.106, 11.077, 10.165], [3.954, 2.754, 8.886], [4.19, 2.843, 3.844], [4.338, 5.45, 3.42], [6.967, 7.335, 8.713], [4.844, 9.998, 10.712], [8.065, 8.19, 3.801], [0.384, 2.87, 0.899], [1.779, 1.863, 10.145], [10.116, 5.767, 2.712], [1.724, 0.444, 4.656], [0.282, 5.708, 8.385], [9.159, 7.533, 0.787], [8.703, 9.261, 5.915], [4.887, 6.357, 7.574], [2.564, 6.793, 8.818], [10.463, 10.823, 7.508], [2.815, 4.33, 10.65], [9.418, 1.216, 0.379], [4.267, 8.798, 8.434], [6.158, 9.633, 4.839], [10.504, 4.203, 4.945], [0.64, 8.705, 0.698], [7.139, 2.427, 10.875], [0.48, 8.376, 8.5], [10.916, 1.695, 5.95], [8.221, 5.237, 4.614], [5.873, 4.374, 5.231], [0.196, 9.259, 5.311], [7.329, 5.201, 7.184], [10.169, 11.063, 4.136], [4.111, 2.149, 0.262], [7.748, 0.3, 6.6], [6.701, 7.434, 6.054], [10.448, 3.266, 9.72], [1.55, 7.095, 6.439], [6.321, 1.426, 4.703], [2.323, 1.937, 2.495], [8.181, 1.508, 2.825], [7.015, 8.471, 11.186], [4.065, 0.004, 3.526], [6.684, 6.595, 2.049], [4.663, 6.821, 10.187], [8.425, 0.699, 9.155], [4.02, 8.117, 3.505], [5.905, 1.974, 7.326], [10.32, 6.748, 5.154], [2.365, 10.012, 9.828], [5.298, 4.576, 0.556], [8.841, 9.139, 9.024], [6.002, 9.538, 1.941]], "Si": [[9.787, 5.48, 4.268], [3.357, 6.692, 3.055], [3.93, 10.078, 9.37], [0.762, 1.897, 2.114], [7.409, 4.444, 5.759], [6.206, 9.827, 0.32], [8.068, 1.062, 10.678], [7.003, 1.638, 6.191], [4.108, 7.205, 8.71], [5.133, 4.135, 3.832], [0.086, 2.822, 4.872], [3.087, 2.779, 10.255], [6.49, 6.565, 7.393], [6.68, 1.846, 3.202], [1.181, 6.993, 8.005], [7.385, 8.62, 5.241], [4.406, 1.633, 7.806]], "Ti": [[8.261, 7.712, 9.911], [4.967, 9.637, 3.509], [10.606, 5.157, 9.865], [11.112, 1.9, 10.611], [0.755, 10.162, 8.568], [3.715, 0.903, 1.911], [9.585, 0.381, 2.405], [0.425, 11.154, 5.782], [10.748, 7.075, 1.475], [8.751, 10.603, 7.845], [2.904, 1.85, 4.797], [7.596, 7.929, 1.896], [3.899, 5.65, 0.103], [5.818, 2.907, 0.778], [9.797, 9.253, 4.098], [1.22, 10.267, 0.314], [0.739, 7.522, 4.876]]}}, "run_times": ["melt and quench on the learned potential PET-MAD-S 1.6 (with VASP's single points, to correct its pressure), 6 runs (102 atoms): 4,018 to 7,160 s each on 4 vCPUs (AMD EPYC, Intel Xeon).", "r²SCAN+rVV10 relaxation in VASP, 6 runs (102 atoms): 560 to 3,394 s each on 16 vCPUs (AMD EPYC, Intel Xeon).", "r²SCAN response to a field in VASP, 4 runs (102 atoms): 904 to 2,586 s each on 16 vCPUs (AMD EPYC, Intel Xeon).", "r²SCAN+rVV10 force constants in VASP, 4 runs (102 atoms): 724 to 992 s each on 16 vCPUs (AMD EPYC, Intel Xeon).", "r²SCAN+rVV10 elastic constants in VASP, 6 runs (102 atoms): 1,266 to 1,731 s each on 16 vCPUs (AMD EPYC, Intel Xeon).", "HSE06 levels in VASP, 4 runs (102 atoms): 173 to 267 s each on 16 vCPUs (AMD EPYC).", "r²SCAN optical spectrum in VASP, 4 runs (102 atoms): 593 to 902 s each on 16 vCPUs (AMD EPYC, Intel Xeon).", "r²SCAN response to a field in VASP (again, by damped steps, as the Born charges had missed their sum rule), 2 runs (102 atoms): 1,893 to 3,681 s each on 16 vCPUs (AMD EPYC, Intel Xeon)."]}